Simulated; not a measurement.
{"fragment": "cyclo[CCHCHCHCH]", "formula": "C5H4", "covered_by": "O*, 9 in the cell, or 7.8 a nm²", "face": "NiSi₂(111)", "about": "Part of a network of reactions for the thermal atomic layer deposition of NiSi2 on itself. The slab was cut from the crystal at rev-vdW-DF2's lattice (a = 5.437 Å), and is 10.9 Å thick, with its lowest 50% of atoms held and Si outermost. In rev-vdW-DF2 it had the lowest surface energy of 18 endings of 9 low-index faces that aren't polar, each in its smallest cell, at chemical potentials midway between those of the film's equilibria with its two neighbouring solids. In rev-vdW-DF2's tests of this slab with Cl, CO and an adatom, a finer k-mesh than the energies' moved an energy of adsorption by up to 0.02 eV (2.5%), a wider cell (where the site was the same) by 0.009 eV (1.1%), and more held layers by 0.01 eV (1.2%), where the percentages are of those energies' mean size.", "method": "Plane-wave PAW DFT in our DFT code. rev-vdW-DF2 made the structures and vibrations, from starts that learned potentials proposed, and r²SCAN+rVV10, optB88-vdW and RPBE are single points on those structures. optB88-vdW is close kin to rev-vdW-DF2, so their agreement shows little. RPBE has no dispersion, so it binds large fragments too weakly, to the slab and to each other. A star marks what is adsorbed. Energies are electronic, with no zero-point energy unless they say so. PET-MAD ran with D3 dispersion. The slab is Ni36Si72, with its lowest 54 atoms held, in a cell of 1.15 nm² by 27.5 Å, with a dipole correction. Its k-mesh is 2×2 shifted for structures and 3×3 shifted for energies, which are extrapolated from a Gaussian smearing of 0.2 eV. Each energy had a search for lower electronic states. rev-vdW-DF2's also tested for a magnet, and the other methods have spin only where it found one. In a bond or a structure the slab's atoms are marked (s) and the layer's (l), and z is from the slab's highest atom under the layer alone. Atoms count as bonded within 1.22 times the sum of their covalent radii plus 0.1 Å, and hollows of different stacking aren't told apart. Wavenumbers are with the slab held still, so by the reduced mass the stretch of a bond to one of its atoms is too low, by up to about half where that atom is much the lighter. The layer is held still too, so the stretch of a heavy atom's bond to one of its light atoms can be several times too low. The layer's copies are spectators, and whatever the equation names is added to them. Every structure has that same count, which stay whole on the slab but are arranged anew, and its energy is taken against the layer alone, as its own search arranged it, which needn't be the lowest way. What is added can squeeze the spectators into the rest of a small cell, which can cost more than on a wide face at this coverage. Only a metal atom that is added, bare or in a complex, may bond to spectators, and not if one of its ligands is their like. Any other bond to one counts as another species, and so as another step. Whether such a layer would form, or last at a process's temperature, isn't tested here.", "the_layer_alone_in_rev-vdW-DF2": {"copies_by_their_bonds": {"O to 1 Ni and 1 Si": 5, "O to 2 Si": 3, "O to 1 Ni and 2 Si": 1}, "copies_under_a_slab_atom": 1, "it_rebuilds_the_face": "It moves atoms of the slab by up to about 1.8 Å."}, "known_errors": ["Against 9 binding energies of H, O and small molecules on Ru, Rh and Ir, derived from measurements, the mean absolute error was 0.33 eV (29% of the mean size) in rev-vdW-DF2, 0.49 (43%) in r²SCAN+rVV10, 0.33 (29%) in optB88-vdW and 0.29 (25%) in RPBE. In rev-vdW-DF2, all of them were too strong. RPBE's error is mostly that of NH₃ and two alkanes, which it binds too weakly or not at all. In rev-vdW-DF2, 7 differences between them of over 0.2 eV (0.61 on average) were 25% off, and 100% had the right sign. So rev-vdW-DF2 missed our pass mark (0.2 eV and 25%, with differences under 50% off and 85% right in sign). Trends between faces are barely tested. No measured case had a halogen, a precursor or a large ligand, or was on Mo or a compound.", "That check is of clean faces. Among spectators only two values were checked, water's binding among O on Ru and CO's barrier to burning among O on Rh (with 0.44 of a layer, against the measured 0.5), and the mean absolute error was 0.18 eV (20% of the mean size) in rev-vdW-DF2, 0.33 (37%) in r²SCAN+rVV10, 0.18 (21%) in optB88-vdW and 0.27 (30%) in RPBE. These are too few for a pass.", "A lower arrangement may exist. A fragment that is no step's reactant has seldom had such a start.", "Of 161 random states and tops on covered faces, a search twice as long from another seed found one lower by over 0.1 eV for 29 (18%), by 1.12 eV at most, and only a higher one for 25. It found one for 1 of the 2 that had none.", "In 14 random cases with no spin in the narrower cells, VASP's r²SCAN+rVV10 gave the saddles' heights over their two ends within 0.008 eV of this program's on average (1.0% of their mean size), and 0.04 eV at worst."], "search": "The learned potential PET-MAD relaxed 121 starts, and then 96 changes to the lowest. Some were set aside, as one of the slab's atoms left its site (33 starts); it bonded to a spectator (13 starts). Another learned potential relaxed the lowest again. DFT relaxed 4 of the proposed structures.", "reaction": "5 CH4(g) → cyclo[CCHCHCHCH]* + 8 H2(g)", "its_energy_eV": {"covered": {"r²SCAN+rVV10": 4.8, "optB88-vdW": 4.35, "RPBE": 5.87, "signs": "agree"}, "clean": {"rev-vdW-DF2": 5.55, "r²SCAN+rVV10": 6.2, "optB88-vdW": 5.52, "RPBE": 6.99}}, "rise_from_the_clean_face_eV": {"r²SCAN+rVV10": -1.4, "RPBE": -1.11, "signs": "agree"}, "in_rev-vdW-DF2": {"bonded": "C to 1 Ni and 1 Si; C to 1 Si (×2)", "bonded_on_the_clean_face": "C to 1 Ni and 1 Si; C to 1 Si (×2)", "bonds_to_the_slab_Å": {"C1–Si(s)": [1.9], "C1–Ni(s)": [2.09], "C2–Si(s)": [2.06], "C8–Si(s)": [1.97]}, "own_bonds_Å": {"C1–C2": 1.51, "C2–H3": 1.11, "C2–C4": 1.47, "C4–H5": 1.09, "C4–C6": 1.35, "C6–H7": 1.09, "C1–C8": 1.54, "C6–C8": 1.5, "C8–H9": 1.11}, "bader_charge_e": -1.55, "bader_charges_e": {"C1": -0.77, "C2": -0.43, "H3": 0.09, "C4": -0.02, "H5": 0.06, "C6": -0.03, "H7": 0.06, "C8": -0.58, "H9": 0.07}, "work_function_eV": {"the_layer_alone": 5.55, "with_it": 5.15}, "to_the_nearest_spectators_Å": ["H3–O(l) 2.82", "C8–O(l) 3.02", "C8–O(l) 3.03"], "structure_Å": "C1 0.00 0.00 0.01; C2 0.03 1.42 0.52; H3 -0.97 1.87 0.71; C4 0.96 1.44 1.66; H5 1.20 2.34 2.22; C6 1.46 0.20 1.89; H7 2.16 -0.05 2.69; C8 0.95 -0.81 0.92; H9 0.38 -1.62 1.42; Ni(s) 0.51 0.34 -2.00; Si(s) -1.47 -0.59 -1.05; Si(s) 0.55 2.56 -1.11; Si(s) 2.43 -1.93 0.28; O(l) -3.68 1.54 0.03; O(l) 2.61 -3.30 1.25; O(l) 3.93 -1.23 0.61"}, "doubts": ["Some of these results are doubtful; see the notes after them."], "notes_on_the_results": {"doubts": ["cyclo[CCHCHCHCH]*, with the layer, moves an atom of the slab by about 2.23 Å, so it doesn't simply lie on the face as that was cut.", "In rev-vdW-DF2 2 of 4 starts of cyclo[CCHCHCHCH]* didn't stay as they were. The lowest of those moved an atom of the surface by 2.4 Å, 0.42 eV below the given state, which may be short-lived."]}, "run_times": ["a search for a fragment's layers with the learned potential PET-MAD (126 atoms): 10,019 s on 16 vCPUs (AMD EPYC).", "anneals by molecular dynamics, and relaxations with a learned potential, and not DFT (117 atoms): 36 s on one shared H100.", "relaxations with a learned potential, and not DFT, 2 runs (117 to 126 atoms): 1 to 2 s each on one shared H100.", "rev-vdW-DF2 relaxation of a slab in our DFT code, 9 runs (117 to 126 atoms): 93 to 457 s each on 16 vCPUs (AMD EPYC, Intel Xeon).", "rev-vdW-DF2 single point on a slab in our DFT code, with a search for lower electronic states, 5 runs (117 to 126 atoms): 37 to 596 s each on 16 vCPUs (AMD EPYC, Intel Xeon).", "a search for a fragment's poses with the learned potential PET-MAD (117 atoms): 951 s on 16 vCPUs (AMD EPYC).", "a search for a fragment's poses among spectators with the learned potential PET-MAD (126 atoms): 1,908 s on 16 vCPUs (Intel Xeon).", "r²SCAN+rVV10 single point on a slab in our DFT code, with a search for lower electronic states, 3 runs (117 to 126 atoms): 268 to 359 s each on 16 vCPUs (AMD EPYC, Intel Xeon).", "optB88-vdW single point on a slab in our DFT code, with a search for lower electronic states, 3 runs (117 to 126 atoms): 57 to 87 s each on 16 vCPUs (AMD EPYC).", "RPBE single point on a slab in our DFT code, with a search for lower electronic states, 3 runs (117 to 126 atoms): 73 to 153 s each on 16 vCPUs (AMD EPYC, Intel Xeon).", "rev-vdW-DF2 force constants of an adsorbate by finite differences in our DFT code, 2 runs (126 atoms): 592 to 861 s each on 16 vCPUs (AMD EPYC, Intel Xeon)."]}